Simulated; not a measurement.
{"formula": "Ba2Ag3GaSn4", "space_group": "P-4m2", "property": "electron–phonon coupling and superconductivity", "method": {"name": "An attempt at harmonic phonons and their coupling to the electrons by linear response in r²SCAN, without spin–orbit coupling", "program": "dft", "known_error": "In our tests, several metals that have been made had an imaginary phonon in PBEsol, and of the 48 that didn't, three had one in r²SCAN."}, "values": {"electron_phonon_coupling_lambda": null, "superconducting_temperature_K": null}, "structure": {"cell": {"a": 4.75, "c": 11.842}, "sites": [["Ba", "2g", 0, 0.5, 0.2435], ["Ag", "1a", 0, 0, 0], ["Ag", "2g", 0, 0.5, 0.6363], ["Ga", "1b", 0.5, 0.5, 0], ["Sn", "1c", 0.5, 0.5, 0.5], ["Sn", "1d", 0, 0, 0.5], ["Sn", "2g", 0, 0.5, 0.8704]], "relaxed_in": "r²SCAN", "starting_structure": "a calculated one from the Alexandria database"}, "ground_state": {"method": "r²SCAN", "program": "dft", "energy_above_hull_meV_per_atom": 8, "magnetic_order": "none"}, "notes_on_the_results": {"notes": ["No value is given. In r²SCAN it has an imaginary harmonic phonon, of 3.0i meV at Γ. The crystal may distort, or be held by its atoms' own motion, or the functional may be wrong. A mode this small can also come from too few k-points. Over the two modes of that frequency, Sn has 48% of the atoms' mean square displacement, Ag 28% and Ga 20%. That displacement is 100% in the plane of a and b. Of the mean square motion between Sn and its nearest neighbours (Ag and Ga), nearly all is across the bonds."]}, "run_times": {"this_property": ["r²SCAN single point, 2 runs (10 atoms): 6 s (32 k-points) and 35 s (384 k-points) on 4 vCPUs (Intel Xeon).", "r²SCAN relaxation (10 atoms, 144 k-points, 2 steps): 13 s on 16 vCPUs (Intel Xeon).", "r²SCAN DFPT electron–phonon coupling with its ground state, Boltzmann resistivity and Eliashberg equations, stopped early after an imaginary phonon (10 atoms, 243 k-points, 9-point q-mesh): 4.4 min on 60 vCPUs (Intel Xeon).", "Together these used 4.5 vCPU-hours."]}}